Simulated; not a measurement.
{"property": "hyperfine couplings of a paramagnetic defect, as ESR and ENDOR would see them", "host": "3C-SiC", "formula": "SiC", "defect": "Ag on a site of Si", "symbol": "Ag_Si", "charge": -1, "spin_S": "1", "method": "Every coupling is calculated by DFT, and not measured, in the plane-wave PAW program VASP 6.6.1 (a patched build), with the tensors as in Szász, Hornos, Marsman and Gali (Phys. Rev. B 88, 075202). Each is under its method's name: the screened hybrid HSE06; DD-PBE0, an unscreened hybrid with a share of 1/ε∞ = 0.153 of exact exchange (with ε∞ from r²SCAN in our DFT code); the meta-GGA r²SCAN; or the GGA PBEsol. With less exact exchange a trapped carrier tends to spread further. The cell has 216 sites, on r²SCAN's lattice from our DFT code, with the Γ point alone, a cutoff of 400 eV and the PAW files Ag_sv_GW, C and Si_GW. The starting structure and the spin came from an earlier search over sites, shapes and spins, in r²SCAN and HSE06 in our DFT code. HSE06 relaxed it at that spin, aiming at forces under 0.05 eV/Å. Each method was then made self-consistent at that one structure and spin, from HSE06's orbitals. The contact term includes VASP's perturbative term for the core's polarisation at Ag and C, which VASP finds with a GGA's potential in every method. It leaves out the frozen core's polarisation at Si. No zero-field splitting is given, since this method can't give one for spins on heavier atoms or on separate anions. The calculation is scalar-relativistic, with no spin–orbit coupling, and so has no g shift and no orbital term. It has no vibrations either. Nuclear spins, moments and abundances are from EasySpin's table, after Stone (IAEA INDC(NDS)-0658 and 0650).", "lab_check": "For transition-metal guests' own nuclei, the method missed its check against 28 measured couplings: HSE06's median error in a coupling's size was 39%, with 8 within 30%. DD-PBE0's was 39%, r²SCAN's 51% and PBEsol's 48%. Even the 16 d³ and d⁵ ions of V to Fe, which have little orbital moment, were all too small in size in HSE06, by 30 to 57%. The 5 d⁷ and d⁸ ions of Co, Ni and Cu, whose orbital term is left out, were all too large, by 15 to 216%. For nuclei other than transition-metal guests' own, the method passed its check against 73 measured couplings of 45 centres: HSE06's median error in a coupling's size was 7%, with 65 within 30%. DD-PBE0's was 7%, r²SCAN's 10% and PBEsol's 19%. HSE06's median error in 16 measured quadrupole couplings' sizes was 8%, and 58 of 71 centres had the point group of their source's model. Signs weren't checked, and many of the measured values were read from abstracts or from others' tables. Another 8 measured centres have no finished calculation.", "known_error": "In tests in HSE06 on a few centres, the largest coupling of the atom with the most spin changed by up to 7% in a cell twice as large (5 centres, in SiC, AlN, Si₃N₄ and HfO₂), by up to 3% with a higher cutoff and finer grids (9 centres), and by under 1% when relaxed further (10). In the first two of those tests, weaker couplings changed by up to 11% and 6%. All of those were at the Γ point. For five more centres in smaller cells of InGaZnO₄, In₂O₃ and ZnO, three of them at a mean-value point, the higher cutoff and finer grids changed none by over 4%. In narrower gaps the spin reaches further, and the errors are larger: for Se⁺ in Si, in PBEsol, 512 sites on a mesh changed the nearest Si's coupling by about 20%, and a weaker one by over a factor of two. Each PAW file was tested on a few small radicals or free ions, against all-electron X2C in PySCF in the same functional, with the coupling's operator by our own code. Each isotope below has VASP's error in a for the worst test with s-like spin, and for the worst with pure p or d spin, whose a comes from polarisation alone, where there was such a test. Those errors are percentages of the all-electron HSE06 value, and a positive one lies on the side away from zero. With p or d spin, much of r²SCAN's and PBEsol's difference from HSE06 in a is this error in the core's treatment, so b and the atoms' spins compare the functionals more fairly. The field gradients weren't tested in that way. Quadrupole couplings of B, Zn, Ga, Ge and In may be somewhat off. Searching 47 defects again, with three times the random moves, found a state that was over 0.1 eV lower at 5 of their 154 stable charges (3%), all in oxides.", "definitions": "Couplings are for H = S·A·I, with the state's whole spin S, and include the sign of the isotope's magnetic moment. The isotropic part a is the contact term. The axial part b is half of the dipolar principal value of largest size, so an axial tensor has a + 2b along its axis and a − b across it. At g = 2, 28.0 MHz splits a line by 1 mT. Vzz is the electric field gradient's principal value of largest size, and η is |Vxx − Vyy|/|Vzz|. In the methods other than HSE06, b and Vzz are from the principal values whose axes lie nearest to HSE06's. An atom's spin is the net spin, in electrons, of all the space that is nearer to it than to any other atom, so a vacancy's is shared among its neighbours. The parts by angular momentum are those within its PAW sphere, which misses much of a diffuse orbital and can take in some of a neighbour's. Places are in Å from the defect's middle. They and the axes are in the Cartesian frame of the primitive cell below. A small v is a vacancy.", "notes": ["Another state, with Sz = 0, was relaxed too, and in HSE06 lies 0.04 eV above this one. That one has opposed spins, and so is a mixture of spin states, whose own energies usually lie further apart.", "Spin lies in the d shell of Ag. Except in high-spin d⁵ and octahedral d³, the missing orbital term can change its couplings by up to a factor of three, or even their sign.", "No mesh was run in this host to show the one k-point's error. In most centres in 4H-SiC a mesh moves some shell's coupling by over a tenth in PBEsol, so some here are probably as rough."], "structure_in_HSE06": {"in_words": "One Ag lies on a 4-fold site of Si, with 4 C at 2.12 to 2.15 Å.", "atoms_as_element_x_y_z_spin": ["Ag 0.00 0.00 0.00 0.34", "C -1.23 -1.23 1.23 0.02", "C -1.19 1.26 -1.26 0.38", "C 1.26 -1.19 -1.26 0.38", "C 1.26 1.26 1.19 0.38"]}, "spin_on_all_atoms_by_element": {"HSE06": {"Ag": 0.34, "C": 1.53, "Si": 0.13}, "DD-PBE0": {"Ag": 0.34, "C": 1.5, "Si": 0.16}, "r²SCAN": {"Ag": 0.33, "C": 1.54, "Si": 0.13}, "PBEsol": {"Ag": 0.32, "C": 1.47, "Si": 0.21}}, "isotopes": {"¹⁰⁷Ag": {"I": "1/2", "γ/2π_MHz/T": -1.731, "natural_abundance_percent": 51.839, "tests_on_radicals": {"with pure d spin": {"all_electron_a_in_HSE06_MHz": 108, "VASP's_error_percent": {"HSE06": 2}}, "with s-like spin": {"all_electron_a_in_HSE06_MHz": -1759, "VASP's_error_percent": {"HSE06": 1, "r²SCAN": 1, "PBEsol": 0}}, "VASP's_error_in_b_in_HSE06_percent": 1}}, "¹³C": {"I": "1/2", "γ/2π_MHz/T": 10.708, "natural_abundance_percent": 1.07, "tests_on_radicals": {"with s-like spin": {"all_electron_a_in_HSE06_MHz": 288, "VASP's_error_percent": {"HSE06": 1, "r²SCAN": 9, "PBEsol": 5}}, "with pure p spin": {"all_electron_a_in_HSE06_MHz": 83.2, "VASP's_error_percent": {"HSE06": 5, "r²SCAN": 40, "PBEsol": 19}}, "VASP's_error_in_b_in_HSE06_percent": 3}}, "²⁹Si": {"I": "1/2", "γ/2π_MHz/T": -8.465, "natural_abundance_percent": 4.6832, "tests_on_radicals": {"with s-like spin": {"all_electron_a_in_HSE06_MHz": -416, "VASP's_error_percent": {"HSE06": 1, "r²SCAN": -5, "PBEsol": 2}}, "with pure p spin": {"all_electron_a_in_HSE06_MHz": -145, "VASP's_error_percent": {"HSE06": 3, "r²SCAN": -15, "PBEsol": 8}}, "VASP's_error_in_b_in_HSE06_percent": -1}}}, "about_the_shells": "No symmetry was imposed on the runs. The approximate point group has those of the crystal's operations that keep the nearby atoms within 0.07 Å (0.2 Å in a flexible network, if its bonds match), and the main spins and their couplings within 15%, in HSE06 or on a mesh if one was run. Spins and tensors are averaged over it, since the supercell and its k-point often have less symmetry than the defect. Where they split like nuclei by more than that, the group found is too low. A shell is the nuclei of one element that lie about as far from the defect's middle and whose principal values match within about 5% of the largest, by symmetry or by chance. Its values are their mean, and its place, neighbours and axis are those of one of them. Only the defect's own atoms, those with the most spin and the most strongly coupled are given, and none that lies nearly as close to the defect's image in the next cell. The values are for one frozen structure, whose spin can be gathered on fewer atoms than ESR finds. A real centre that hops or tunnels between like distortions shows their average, and one on another of the host's sites may differ.", "approximate_point_group": "C3v", "shells": [{"nucleus": "¹⁰⁷Ag", "count": 1, "role": "the defect's own", "place_Å": "0.00 0.00 0.00", "from_the_nearest_atom_with_the_most_spin_Å": 2.15, "neighbours": "4 C at 2.12 to 2.15 Å", "spin_on_each_atom": {"HSE06": 0.338, "DD-PBE0": 0.338, "r²SCAN": 0.329, "PBEsol": 0.318}, "spin_in_its_sphere_in_HSE06": {"s": -0.007, "p": 0.05, "d": 0.2, "f": 0.002}, "isotropic_a_MHz": {"DD-PBE0": 37.4, "r²SCAN": 39.7}, "core's_part_of_a_in_HSE06_MHz": 5.02, "axial_b_MHz": {"HSE06": 10.9, "DD-PBE0": 10.5, "PBEsol": 9.14}, "principal_values_in_HSE06_MHz": [67.1, 34.5, 34.5], "axis_of_b_in_HSE06": "0.58 0.58 -0.58"}, {"nucleus": "¹³C", "count": 3, "role": "the one with the most spin in HSE06", "place_Å": "1.26 1.26 1.19", "neighbours": "3 Si at 1.82 to 1.84 Å and 1 Ag at 2.15 Å", "spin_on_each_atom": {"HSE06": 0.378, "DD-PBE0": 0.361, "r²SCAN": 0.365, "PBEsol": 0.318}, "spin_in_its_sphere_in_HSE06": {"s": 0.013, "p": 0.203}, "isotropic_a_MHz": {"DD-PBE0": 19.3, "r²SCAN": 31.1}, "core's_part_of_a_in_HSE06_MHz": -21.1, "axial_b_MHz": {"HSE06": 17.3, "DD-PBE0": 16.5, "r²SCAN": 17.2, "PBEsol": 14.0}, "principal_values_in_HSE06_MHz": [57.5, 6.82, 4.53], "axis_of_b_in_HSE06": "0.54 0.54 0.65"}, {"nucleus": "¹³C", "count": 6, "place_Å": "1.11 3.31 3.27", "from_the_nearest_atom_with_the_most_spin_Å": 2.92, "neighbours": "4 Si at 1.87 to 1.90 Å", "spin_on_each_atom": {"HSE06": 0.034, "DD-PBE0": 0.035, "r²SCAN": 0.036, "PBEsol": 0.038}, "spin_in_its_sphere_in_HSE06": {"s": 0.003, "p": 0.019}, "isotropic_a_MHz": {"DD-PBE0": 8.01, "r²SCAN": 9.54}, "core's_part_of_a_in_HSE06_MHz": -1.86, "axial_b_MHz": {"HSE06": 1.88, "DD-PBE0": 1.92, "r²SCAN": 2.01, "PBEsol": 2.03}, "principal_values_in_HSE06_MHz": [11.9, 6.33, 6.3], "axis_of_b_in_HSE06": "0.29 0.67 0.68"}, {"nucleus": "²⁹Si", "count": 3, "place_Å": "2.22 0.03 -2.22", "from_the_nearest_atom_with_the_most_spin_Å": 1.82, "neighbours": "4 C at 1.82 to 1.89 Å", "spin_on_each_atom": {"HSE06": 0.0, "DD-PBE0": 0.002, "r²SCAN": 0.0, "PBEsol": 0.005}, "spin_in_its_sphere_in_HSE06": {"s": -0.002, "p": -0.005, "d": 0.006}, "isotropic_a_MHz": {"DD-PBE0": 8.94, "r²SCAN": 9.48}, "axial_b_MHz": {"HSE06": 0.18, "DD-PBE0": 0.16, "r²SCAN": 0.21, "PBEsol": 0.1}, "principal_values_in_HSE06_MHz": [10.4, 9.91, 9.87], "axis_of_b_in_HSE06": "0.21 0.96 -0.21"}, {"nucleus": "²⁹Si", "count": 6, "place_Å": "-2.17 0.02 -2.21", "from_the_nearest_atom_with_the_most_spin_Å": 1.84, "neighbours": "4 C at 1.84 to 1.90 Å", "spin_on_each_atom": {"HSE06": 0.014, "DD-PBE0": 0.015, "r²SCAN": 0.012, "PBEsol": 0.018}, "spin_in_its_sphere_in_HSE06": {"s": -0.002, "p": -0.004, "d": 0.01}, "isotropic_a_MHz": {"DD-PBE0": 6.94, "r²SCAN": 7.61}, "axial_b_MHz": {"HSE06": -0.3, "DD-PBE0": -0.32, "r²SCAN": -0.27, "PBEsol": -0.31}, "principal_values_in_HSE06_MHz": [8.52, 8.18, 7.44], "axis_of_b_in_HSE06": "0.47 0.81 0.35"}, {"nucleus": "¹³C", "count": 3, "place_Å": "3.32 -1.06 -3.32", "from_the_nearest_atom_with_the_most_spin_Å": 2.91, "neighbours": "4 Si at 1.87 to 1.89 Å", "spin_on_each_atom": {"HSE06": 0.02, "DD-PBE0": 0.021, "r²SCAN": 0.023, "PBEsol": 0.025}, "spin_in_its_sphere_in_HSE06": {"s": 0.001, "p": 0.012}, "isotropic_a_MHz": {"DD-PBE0": 3.38, "r²SCAN": 4.09}, "core's_part_of_a_in_HSE06_MHz": -1.19, "axial_b_MHz": {"HSE06": 1.23, "DD-PBE0": 1.28, "r²SCAN": 1.36, "PBEsol": 1.43}, "principal_values_in_HSE06_MHz": [6.03, 2.36, 2.32], "axis_of_b_in_HSE06": "0.67 -0.30 -0.67"}, {"nucleus": "¹³C", "count": 1, "place_Å": "-1.23 -1.23 1.23", "from_the_nearest_atom_with_the_most_spin_Å": 3.52, "neighbours": "3 Si at 1.81 Å and 1 Ag at 2.12 Å", "spin_on_each_atom": {"HSE06": 0.025, "DD-PBE0": 0.028, "r²SCAN": 0.029, "PBEsol": 0.041}, "spin_in_its_sphere_in_HSE06": {"s": -0.001, "p": 0.011}, "isotropic_a_MHz": {"DD-PBE0": -2.61, "r²SCAN": -1.17}, "core's_part_of_a_in_HSE06_MHz": -1.22, "axial_b_MHz": {"HSE06": -0.95, "DD-PBE0": -0.9, "r²SCAN": -0.86, "PBEsol": -0.48}, "principal_values_in_HSE06_MHz": [-4.99, -2.15, -2.15], "axis_of_b_in_HSE06": "0.58 0.58 -0.58"}, {"nucleus": "²⁹Si", "count": 3, "place_Å": "-2.17 -2.17 0.01", "from_the_nearest_atom_with_the_most_spin_Å": 3.8, "neighbours": "4 C at 1.81 to 1.90 Å", "spin_on_each_atom": {"HSE06": 0.007, "DD-PBE0": 0.008, "r²SCAN": 0.007, "PBEsol": 0.01}, "spin_in_its_sphere_in_HSE06": {"s": 0.001, "p": 0.002, "d": 0.002}, "isotropic_a_MHz": {"DD-PBE0": -3.79}, "axial_b_MHz": {"HSE06": -0.39, "DD-PBE0": -0.41, "r²SCAN": -0.4, "PBEsol": -0.41}, "principal_values_in_HSE06_MHz": [-4.63, -3.49, -3.42], "axis_of_b_in_HSE06": "0.56 0.56 0.60"}], "agreement_between_methods": {"about": "Each is against HSE06. The overlap is 1 − Σ|s − s′|/Σ(|s| + |s′|) over all atoms, and is 1 where their spins are the same. The counts and the mean are over the shells above that have a principal value of 5 MHz or more in HSE06, and the mean is of the changes' sizes, in the principal value whose axis lies nearest to that of HSE06's largest.", "DD-PBE0": {"overlap_of_the_atoms'_spins": 0.98, "shells_with_the_same_sign_of_a": "6 of 6", "same_strongest_shell": true, "mean_change_in_the_largest_principal_value_percent": 8}, "r²SCAN": {"overlap_of_the_atoms'_spins": 0.97, "shells_with_the_same_sign_of_a": "6 of 6", "same_strongest_shell": false, "mean_change_in_the_largest_principal_value_percent": 10}, "PBEsol": {"overlap_of_the_atoms'_spins": 0.9, "shells_with_the_same_sign_of_a": "6 of 6", "same_strongest_shell": false, "mean_change_in_the_largest_principal_value_percent": 27}}, "host_crystal": {"space_group": "F-43m", "primitive_cell_Å": ["2.1783 -2.1783 0.0000", "-2.1783 0.0000 -2.1783", "2.1783 2.1783 0.0000"], "supercell_matrix": [[-3, 0, 3], [-3, 0, -3], [-3, -6, -3]], "nearest_image_Å": 13.1}, "run_times": ["a rough start in PBEsol or PBEsol+U, an HSE06 relaxation, and the couplings in HSE06 and then in the three other methods, in VASP (216 atoms): 5,841 s on 16 vCPUs (AMD EPYC).", "a rough start in PBEsol or PBEsol+U and an HSE06 relaxation of the other state, in VASP (216 atoms): 7,309 s on 16 vCPUs (AMD EPYC)."]}